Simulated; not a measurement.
{"film": "amorphous In–Ga–Zn oxide (In:Ga:Zn = 2:1:1)", "defect": "an oxygen vacancy", "method": "Plane-wave PAW DFT in VASP 6.6.1, with the potentials In_d, Ga_d_GW, Zn, O and H, at 450 eV, in a periodic amorphous cell of about 72 metal atoms, made self-consistent at the one k-point (¼, ¼, ¼). Each run begins with a rough one in PBEsol, which in a charged cell gives a BRMIX warning, as it starts from neutral atoms. Every run is a single point at a structure that r²SCAN relaxed in our DFT code, in a cell that a learned potential had quenched. A defect's structure is a minimum from a search about one site. It needn't be the lowest there, nor its charge the stable one. The cell has one defect for about 100 O, and a uniform background cancels any charge. Its O are matched to the perfect film's by the least movement, which also names any vacant site, and a distance from the defect is from the nearest of that site and its H. r²SCAN and LAK are meta-GGAs, and HSE06 is a screened hybrid. A quadrupole coupling, as NMR sees it, is C_Q = eQV_zz/h, where V_zz is the largest principal value in size of the electric field gradient at the nucleus, with the atoms at rest and no spin. η is that tensor's asymmetry, from 0 to 1, and near 1 the sign of C_Q means little. Q is 2.85783 for ²H, −25.58 for ¹⁷O, 772 for ¹¹⁵In, 107 for ⁷¹Ga and 122 for ⁶⁷Zn, in mb (Pyykkö, Mol. Phys. 116, 1328, 2018), the last good to 8%. The cores are frozen, so their polarisation is left out. The atoms described are any H, any hydroxyl's O, the nearest metal to any H on metal and, where electrons are trapped, the nearby metal or pair of metals whose spheres gain most s electrons in r²SCAN. Beside an H, those must also match the metals that hold the electrons in our DFT code. If that leaves no O or no metal, the most changed one is added, which is that within 4 Å whose 1s level the defect moves most, up or down. In, Ga and Zn count as bonded to O within 2.65, 2.35 and 2.5 Å, and to H within 2.45, 2.2 and 2.25, and H to O within 1.3.", "film's_making": "The film is modelled by 8 cubic, periodic and stoichiometric cells of 171 atoms, with no surface and no hydrogen of their own. A learned potential cooled each from a melt, at 10 K/ps from 1,900 to 700 K, at no pressure. r²SCAN relaxed the cells to zero pressure, though a cube keeps a shear stress of about 1 GPa, and aged them: it put a vacancy (neutral, and +2) or a proton at each O, or a hydride beside each metal atom, relaxed, undid that and relaxed again, and kept any form that was over 0.04 eV lower with no O–O or metal–metal bond. A wider search can still find lower ones. A sputtered or ALD film isn't made so, and its structure may differ.", "known_errors": "Against PySCF's r²SCAN with all electrons in 11 small molecules, the gradients at In, Ga and Zn were on average 10 to 12% too small with the usual potentials, and 2 to 4% with semicore ones, which free the next s and p shells. With either they were about 4% too small at O, and 3% too large at H. In four cells of amorphous InGaZnO₄, semicore potentials raised In's by 10%, Ga's by 9% and Zn's by 4%. No value here is corrected for that. In five defects' cells with the usual potentials, a cutoff of 600 eV or four k-points moved an element's in r²SCAN by under 1% on average. No larger cell was tried, and no second code has repeated a film.", "lab_check": "Against seven measured couplings of Zn, Ga and O in crystalline oxides and hydroxides, r²SCAN's median miss was 20%, which misses our bar of 15%, LAK's 20% and HSE06's 18%. r²SCAN's were 20 to 26% too small at three Ga, 43% at the one Zn, and up to 17% too large at three O. With semicore potentials, which we tried afterwards, its median miss was 18%. We found none at In or H, or in a film.", "series": "Quadrupole couplings: oxygen vacancies in amorphous In–Ga–Zn oxide (In:Ga:Zn = 2:1:1)", "cell": {"name": "cell 3, site 140", "atoms_with_no_defect": "In36 Ga18 Zn18 O99", "side_Å": 13.0, "film's_density_g/cm³": 6.1}, "charge": "+2", "metals_about_the_vacant_site_in_the_perfect_film": "In3Zn", "atoms_within_4_Å_of_the_defect_or_described_below,_by_their_numbers_in_this_cell,_xyz_in_Å": "the vacant site: 0.00 0.00 0.00; O 169: 0.07 0.26 1.90; In 21: 0.49 -1.63 1.21; O 108: -0.62 0.51 -2.07; In 18: -0.06 2.17 -1.10; O 152: 0.04 -2.41 -0.67; Zn 67: 0.24 -1.22 -2.22; O 151: 2.44 -0.94 0.76; In 28: -1.85 1.02 1.80; O 167: -2.98 0.04 0.26; Zn 68: 1.54 1.43 2.22; O 123: -1.40 2.66 0.62; O 159: 1.28 2.81 0.39; Zn 56: 3.06 0.00 -0.77; O 102: 2.25 1.53 -1.75; O 109: -1.67 -2.35 1.65; O 143: 2.08 -1.77 -2.15; Zn 60: -1.03 -3.75 0.11; Ga 39: -1.94 0.29 -3.37", "about_this_form": ["The film doesn't go back once this defect is undone, so its changes include a lasting rearrangement."], "nuclei": [{"nucleus": "¹⁷O of atom 152", "is": "the most changed O within 4 Å", "neighbours_(and_how_many_O_each_metal_has)": "Zn at 1.89 Å (4 O), Zn at 1.96 Å (4 O), In at 2.09 Å (5 O), Zn at 2.19 Å (5 O)", "from_the_defect_Å": 2.5, "in_the_perfect_film": "Ga at 1.81 Å (4 O), Zn at 1.93 Å (4 O), Zn at 1.98 Å (4 O)", "moved_from_there_Å": 1.45, "in_the_perfect_film_in_r²SCAN": {"C_Q_MHz": 4.23, "η": 0.99}, "C_Q_MHz": {"r²SCAN": 2.85, "LAK": 2.61, "HSE06": 3.0}, "η": {"r²SCAN": 0.65, "LAK": 0.64, "HSE06": 0.68}}, {"nucleus": "⁶⁷Zn of atom 68", "is": "the most changed metal within 4 Å", "neighbours": "O at 1.90, 1.91, 2.05 and 2.31 Å; nearest metal Ga at 3.21 Å", "from_the_defect_Å": 3.06, "in_the_perfect_film": "O at 1.95, 1.98, 1.99 and 2.26 Å; nearest metal Ga at 3.10 Å", "moved_from_there_Å": 0.19, "in_the_perfect_film_in_r²SCAN": {"C_Q_MHz": 22.7, "η": 0.15}, "C_Q_MHz": {"r²SCAN": 32.2, "LAK": 33.0, "HSE06": 32.7}, "η": {"r²SCAN": 0.79, "LAK": 0.77, "HSE06": 0.83}}], "other_atoms_within_4_Å": {"columns": "the atom (and its neighbours), its distance from the defect in Å, C_Q in MHz in the perfect film in r²SCAN, the same here in r²SCAN, LAK and HSE06, and η here in r²SCAN", "rows": ["O 169 (In2Zn, was In3Zn) 1.92 -0.99 4.47 3.99 4.81 0.18", "In 21 (5 O) 2.09 292 -185 -183 -196 0.49", "O 108 (InGaZn) 2.22 -3.55 5.08 4.65 5.32 0.61", "In 18 (5 O, was 6 O) 2.43 197 323 318 342 0.93", "Zn 67 (4 O) 2.55 -17.2 -22.0 -22.2 -23.3 0.58", "O 151 (InGaZn) 2.72 4.45 5.05 4.77 5.22 0.27", "In 28 (5 O) 2.78 -227 233 230 243 0.89", "O 167 (In2Ga) 2.99 4.91 4.85 4.41 5.11 0.28", "O 123 (In3Zn) 3.07 -2.03 -1.30 1.18 -1.47 0.96", "O 159 (In2GaZn) 3.11 2.28 -2.13 -1.94 -2.30 0.91", "Zn 56 (5 O) 3.15 -23.7 -22.9 23.3 -23.8 0.98", "O 102 (InGa2Zn) 3.24 3.43 -3.78 -3.67 -3.90 0.71", "O 109 (In3Zn, was In2Zn) 3.32 2.13 3.86 3.66 4.10 0.79", "O 143 (GaZn3) 3.48 4.35 3.36 3.11 3.48 0.81", "Zn 60 (4 O) 3.89 20.1 -41.4 -41.6 -43.7 0.91", "Ga 39 (4 O) 3.90 8.2 14.9 14.9 15.4 0.34"]}, "run_times": ["r²SCAN ground state, with core levels and field gradients, in VASP, 2 runs (170 to 171 atoms): 619 to 623 s each on 16 vCPUs (AMD EPYC, Intel Xeon).", "LAK ground state, with core levels and field gradients, in VASP (170 atoms): 804 s on 16 vCPUs (AMD EPYC).", "HSE06 ground state, with core levels and field gradients, in VASP (170 atoms): 2,620 s on 16 vCPUs (Intel Xeon)."]}